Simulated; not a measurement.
{"formula": "CoZn2Al6", "space_group": "P-62m", "property": "magnetic ground state among collinear orders", "method": {"name": "r²SCAN", "program": "dft", "known_error": "On metals of V to Ni other than oxides and halides in our tests, it told rightly whether a magnet has a net moment or is an antiferromagnet in 82 of 96, made strong magnets' net moments 14% too large on average, and gave moments to 13 of 22 that have no magnetic order. Its competing phases and elements may have used any of our builds. Put on one zero, their energies agreed within 0.13 meV per atom in nine of ten, but about one magnetic run in fifty ended in another state."}, "notes": ["The moments are spins alone, and a site's is that within a sphere whose radius is about 0.4 of its atom's shortest bond.", "The polarisation is averaged over about 0.1 eV.", "Moments that are too large can reverse the polarisation's sign, as they do in iron.", "r²SCAN puts the magnetic metals Cr, Fe and Co too low in energy beside many of their compounds, so one that has been made can seem unstable, most of all where that element is among its competing phases.", "In our tests r²SCAN made most magnetic metals' net moments too large, a few by over half. A weak moment can be several times too large, and even a large one may not be real."], "caution": "Some of these results are doubtful; see the notes after them.", "structure": {"cell": {"a": 7.026, "c": 3.094}, "sites": [["Co", "1a", 0, 0, 0], ["Zn", "2d", "1/3", "2/3", 0.5], ["Al", "3f", 0.3658, 0, 0], ["Al", "3g", 0.7333, 0, 0.5]], "relaxed_in": "r²SCAN", "starting_structure": "a calculated one from the Alexandria database"}, "values": {"magnetic_order": "ferromagnetic", "kind_of_order_is_decided_in_this_method": false, "net_moment_μB_per_formula_unit": 0.44, "magnetisation_T": 0.039, "site_moments_μB": {"Co": 0.55}, "spin_polarisation_at_fermi_level_percent": 12, "list_of_orders": [{"order": "parallel spins", "energy_meV_per_magnetic_atom": 0}, {"order": "spins opposed in none of the Co–Co pairs at 3.07 Å and 2/3 at 7.05 Å", "energy_meV_per_magnetic_atom": 2.6}, {"order": "spins opposed in half of the Co–Co pairs at 3.07 Å and none at 7.05 Å (0.4 μB on Co)", "energy_meV_per_magnetic_atom": 46}, {"order": "no moments", "energy_meV_per_magnetic_atom": 50}]}, "ground_state": {"method": "r²SCAN", "program": "dft", "energy_above_hull_meV_per_atom": 75}, "notes_on_the_results": {"notes": ["By their coarse meshes of k-points, the list's energies can be several meV off.", "The magnetic order is undecided, since the lowest states are too close to rank with confidence. One of them has opposed spins and no net moment, and the values are for another.", "This is the lowest state found from seven collinear starts. The list's distances and energies, per Co, are from rougher runs with fewer k-points, on the structure relaxed from parallel spins. With the two compared states relaxed and with the full k-points, the best other state lies 0.6 meV per Co higher."]}}